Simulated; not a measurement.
{"formula": "CdCoBr4", "space_group": "C222_1", "property": "band gap", "method": {"name": "HSE06, without phonons or spin–orbit coupling", "program": "dft", "known_error": "In our tests on 44 magnetic insulators of 3d metals, HSE06 missed the measured gap, mostly an edge of absorption, by 0.7 eV on average, and was usually too wide."}, "notes": ["Excitations within a partly filled d shell can absorb light far below this gap.", "The remaining notes are on the crystal's structure and ground state.", "r²SCAN+U+rVV10 can choose the wrong magnetic order, or give one to a crystal that really has none."], "values": {"band_gap_eV": 3.93, "gap_type": "direct", "valence_top_at": "Γ", "conduction_bottom_at": "Γ", "least_direct_gap_eV": 3.93, "sizes_of_the_largest_moments_within_atomic_spheres_μB": {"Co": 2.62}}, "structure": {"cell": {"a": 8.791, "b": 9.219, "c": 9.017}, "sites": [["Cd", "4b", 0, 0.163, 0.25], ["Co", "4a", 0.3612, 0, 0], ["Br", "8c", -0.0047, 0.2754, 0.5135], ["Br", "8c", 0.237, 0.0163, 0.761]], "relaxed_in": "r²SCAN+U+rVV10 (U = 2.3 eV on Co)", "starting_structure": "a calculated one from the Alexandria database"}, "ground_state": {"method": "r²SCAN+U+rVV10", "program": "dft", "energy_above_hull_meV_per_atom": 82, "band_gap_eV": 3.06, "magnetic_order": "antiferromagnetic"}, "run_times": {"this_property": ["HSE06 single point with band energies (12 atoms, 16 k-points, bands at 5 k-points, spin-polarised): 58 s on 16 vCPUs (Intel Xeon)."]}}